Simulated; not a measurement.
{"material": "amorphous SiO₂/largely crystalline HfO₂ with an oxide layer of 75% Th and 25% Sr", "family": "dipole layers between amorphous silica and largely crystalline hafnia", "design": {"dopant": "Sr", "codopant": "Th", "share": 75}, "added_cations_1e14_per_cm2": {"Sr": 1.81, "Th": 5.44}, "method": "Learned potentials made this structure. NEP89 quenched the two films, and PET-MAD relaxed them, and then, with every mass set to 25 u, melted the middle of the stack at 5000 K, held it at 3200 K for 4.5 ps, cooled it to 1400 K in 9 ps and then to 100 K, and relaxed it. r²SCAN at 500 eV (PAW, Γ point, dipole correction) then relaxed it for up to 12 steps, towards 0.12 eV/Å. Atoms tagged 0 stayed where the potentials put them, and those tagged 2 moved as one body. The undoped stacks' and crystalline oxides' values were calculated beforehand in the DFT code, with the same PAW files. A threshold shift is the vacuum step of a blank, which is the same stack with a layer of HfO₂, less this stack's.", "check_against_measurements": "This method missed its check: for six elements, differences between mean shifts were 0.32 V off, where 0.25 was allowed and predicting no change gives 0.44. That supports a large change's direction, and not its size. The other quantities are unchecked. Measured with Sr alone, in other stacks: the most negative of five caps of unknown dose (Kirsch et al., Applied Physics Letters, 2008), whose shifts were 0.25 to 0.6 V in size (Sivasubramani et al., VLSI Symposium 2007). No measured shift was compared for Th.", "limits": "There is no silicon channel, gate metal or fixed charge, and the layer was put at the interface by hand. The potentials have no explicit long-range electrostatics. PET-MAD's energies favour large dipoles more than r²SCAN's do, so it probably exaggerates differences between layers. The slab's free faces can set its gap. The melt's height is fixed by an assumed volume for each oxide, which the added thickness mostly repeats.", "note": "This is one small glass. Its step scatters from glass to glass by 0.6 to 1.2 V, depending on the layer, so only the mean of many is a prediction. A state's shares are as the DFT code divides it among the atoms, and another division would give other shares.", "zero_of_the_shifts": "The blank only adds HfO₂ to HfO₂, which should shift nothing, yet its vacuum step lies 0.26 ± 0.05 V from that of the stack with no layer, for an unknown cause. So the zero of these shifts is unsure by about that much, and those from the blank were mostly more negative than the measured ones.", "threshold_shift_of_all_cells_V": {"mean": -0.555, "standard_error": 0.072, "cells": 128, "mean_from_the_stack_with_no_layer": -0.291}, "r2SCAN": {"vacuum_step_hafnia_less_silica_eV": -1.438, "slab_gap_eV": 4.098, "highest_filled_state_shares": {"Si": 0.01, "O": 0.93, "Hf": 0.03, "Th": 0.03, "Sr": 0.0}, "lowest_empty_state_shares": {"Si": 0.0, "O": 0.4, "Hf": 0.6, "Th": 0.0, "Sr": 0.0}, "threshold_shift_V": 0.817, "largest_force_left_eV_per_angstrom": 0.101, "dopants": {"Sr": {"effective_coordination_number": 5.61, "oxygen_bond_angstrom": 2.527, "share_of_its_oxygens_on_Si": 0.38, "share_of_its_oxygens_on_Hf": 0.62}, "Th": {"effective_coordination_number": 5.79, "oxygen_bond_angstrom": 2.338, "share_of_its_oxygens_on_Si": 0.52, "share_of_its_oxygens_on_Hf": 0.48}}, "Si_O_Si_bridges": 40, "oxygens_on_one_Si": 16, "O_O_bonds": 0}, "structure_from_the_learned_potentials": {"cell_angstrom": [10.5, 10.5, 30.0], "elements": "Si O O Si Si O O O O Si O O O Si O Si O Si O O O O Si O Si Si Si Si O O Si O O O Si Si Si Si O O O O Si O O O Si O O O O O O O O Si O O O O O O O O O Si O Si O Si O Si O O O Hf O O Hf O Hf Hf Hf O O Hf Hf O Hf O O O Hf O Hf O O O O O Hf Hf O O Hf O Hf O O O O O O Hf Hf O O Hf O O O O O Hf O Hf O O O Hf O Hf O O O Hf Hf O O Hf O O O O O O Th O Sr O Th O O O O Th Sr O Th O Th O O O Th O", "tags": "0111101011101010110111000111001100110100100001010011111111011110001000012122112121212112222112111121222122111121111221221211222222122112121121211111111111111111111111", "positions_angstrom": [[6.169, 8.598, 8.633], [9.961, 9.526, 12.155], [10.216, 3.193, 9.768], [0.462, 9.078, 10.978], [5.697, 4.33, 14.844], [3.147, 6.063, 6.874], [1.69, 10.079, 10.801], [7.966, 6.501, 6.13], [5.462, 8.035, 9.97], [8.129, 6.022, 11.625], [6.94, 5.023, 15.609], [3.481, 0.656, 8.294], [6.483, 3.534, 13.532], [1.668, 5.991, 7.564], [6.649, 5.313, 11.515], [1.436, 3.488, 6.265], [1.971, 9.631, 13.288], [7.403, 2.213, 17.739], [7.749, 8.847, 8.824], [0.855, 8.229, 18.668], [5.099, 1.276, 10.313], [3.982, 9.387, 11.593], [9.06, 3.06, 6.61], [9.16, 4.525, 7.255], [2.323, 1.757, 8.481], [10.414, 4.187, 11.004], [5.629, 4.465, 12.437], [1.965, 6.466, 10.656], [2.502, 4.258, 5.252], [5.231, 5.897, 5.474], [8.875, 7.932, 9.46], [4.484, 3.596, 15.562], [0.892, 1.212, 9.003], [1.892, 6.64, 9.044], [4.64, 7.947, 11.356], [6.325, 8.72, 13.765], [6.396, 6.218, 6.618], [1.912, 9.856, 14.941], [6.425, 4.864, 7.555], [9.197, 1.808, 7.644], [9.183, 5.205, 10.745], [5.918, 7.503, 7.474], [6.14, 3.351, 6.978], [2.119, 2.193, 6.929], [5.834, 2.175, 8.048], [2.96, 2.705, 9.688], [3.899, 4.96, 5.901], [3.41, 10.417, 15.157], [10.445, 3.09, 5.67], [4.702, 3.563, 6.229], [10.262, 3.61, 12.49], [7.348, 0.952, 18.779], [0.998, 7.562, 11.447], [2.234, 0.01, 17.357], [3.488, 6.77, 11.188], [3.929, 2.256, 10.93], [4.6, 3.581, 11.568], [8.913, 0.975, 10.21], [7.493, 2.953, 6.096], [6.073, 10.25, 13.305], [8.242, 7.485, 10.905], [10.203, 8.832, 9.592], [5.69, 1.016, 20.799], [9.209, 6.753, 8.462], [0.376, 6.528, 6.643], [5.028, 0.92, 8.712], [8.644, 6.057, 13.159], [9.854, 1.72, 9.126], [5.696, 10.062, 8.212], [9.309, 6.097, 7.013], [1.32, 4.409, 7.625], [2.737, 10.288, 12.022], [7.381, 10.166, 22.93], [5.426, 6.149, 17.825], [2.127, 2.431, 24.696], [5.631, 3.802, 23.221], [9.187, 8.184, 20.918], [7.675, 5.859, 19.475], [3.883, 6.386, 24.324], [5.342, 10.143, 17.279], [2.131, 3.801, 23.223], [5.682, 10.101, 19.221], [9.13, 9.053, 23.223], [2.296, 2.869, 17.218], [5.634, 5.241, 24.747], [7.45, 2.042, 20.715], [0.41, 7.024, 16.943], [7.379, 7.641, 22.739], [0.383, 6.388, 24.324], [0.378, 7.64, 22.739], [9.131, 7.682, 24.697], [7.965, 8.736, 13.57], [2.164, 10.118, 19.294], [5.632, 10.491, 24.746], [9.154, 4.449, 18.985], [0.374, 0.575, 19.116], [3.907, 8.804, 19.12], [9.081, 1.021, 21.045], [2.128, 7.681, 24.699], [1.909, 5.735, 17.379], [2.13, 9.052, 23.225], [7.382, 6.387, 24.323], [3.876, 7.64, 22.74], [0.549, 0.163, 15.181], [0.381, 1.138, 24.321], [0.381, 10.165, 22.933], [0.328, 1.941, 20.66], [0.372, 3.225, 18.992], [2.09, 8.723, 21.065], [5.649, 3.566, 21.107], [0.377, 2.389, 22.737], [0.296, 6.091, 15.013], [1.644, 8.324, 15.551], [5.682, 4.887, 19.377], [7.298, 7.532, 20.58], [9.131, 10.491, 24.747], [3.874, 2.389, 22.738], [2.023, 4.521, 19.034], [0.382, 4.917, 22.934], [2.132, 10.49, 24.747], [5.488, 6.314, 20.734], [5.628, 2.432, 24.692], [6.386, 2.167, 16.558], [3.886, 7.557, 20.678], [2.134, 5.239, 24.748], [3.881, 1.138, 24.322], [9.128, 2.432, 24.693], [3.881, 4.916, 22.933], [5.628, 7.682, 24.695], [9.131, 3.803, 23.221], [5.696, 8.837, 21.071], [7.382, 1.139, 24.32], [3.88, 10.165, 22.933], [9.023, 3.594, 20.923], [2.56, 6.218, 20.142], [5.63, 9.053, 23.222], [3.909, 2.264, 20.64], [7.376, 2.392, 22.736], [7.01, 8.48, 18.832], [0.523, 7.421, 20.489], [9.132, 5.241, 24.747], [0.134, 5.633, 19.734], [7.382, 4.918, 22.931], [6.021, 8.084, 15.236], [1.364, 5.009, 11.002], [3.942, 0.954, 19.05], [10.014, 7.879, 13.935], [5.618, 7.728, 12.625], [2.226, 4.499, 15.233], [0.279, 3.148, 15.338], [4.153, 1.46, 16.678], [8.584, 1.699, 13.718], [4.883, 5.262, 13.669], [8.872, 2.787, 17.364], [9.324, 5.776, 17.404], [8.014, 0.366, 12.263], [3.948, 8.274, 16.668], [2.185, 0.987, 20.851], [9.048, 3.804, 14.338], [2.123, 3.522, 20.996], [7.311, 7.031, 16.923], [3.148, 1.371, 12.063], [9.26, 8.046, 16.076], [7.12, 3.404, 18.924], [0.454, 1.568, 16.997], [3.974, 3.783, 19.127]]}, "structure_after_r2SCAN": {"cell_angstrom": [10.5, 10.5, 30.0], "elements": "Si O O Si Si O O O O Si O O O Si O Si O Si O O O O Si O Si Si Si Si O O Si O O O Si Si Si Si O O O O Si O O O Si O O O O O O O O Si O O O O O O O O O Si O Si O Si O Si O O O Hf O O Hf O Hf Hf Hf O O Hf Hf O Hf O O O Hf O Hf O O O O O Hf Hf O O Hf O Hf O O O O O O Hf Hf O O Hf O O O O O Hf O Hf O O O Hf O Hf O O O Hf Hf O O Hf O O O O O O Th O Sr O Th O O O O Th Sr O Th O Th O O O Th O", "tags": "0111101011101010110111000111001100110100100001010011111111011110001000012122112121212112222112111121222122111121111221221211222222122112121121211111111111111111111111", "positions_angstrom": [[6.169, 8.598, 8.633], [10.13, 9.628, 12.11], [10.254, 3.222, 9.669], [0.534, 9.103, 10.893], [6.02, 4.004, 14.63], [3.147, 6.063, 6.874], [1.86, 9.965, 10.669], [7.966, 6.501, 6.13], [5.496, 7.95, 9.937], [8.232, 6.011, 11.589], [7.24, 4.666, 15.447], [3.481, 0.656, 8.294], [6.706, 3.324, 13.209], [1.668, 5.991, 7.564], [6.748, 5.314, 11.39], [1.436, 3.488, 6.265], [2.141, 9.41, 13.133], [7.768, 1.932, 17.494], [7.749, 8.847, 8.824], [1.238, 7.96, 18.407], [5.106, 1.292, 10.299], [4.197, 9.455, 11.522], [9.06, 3.06, 6.61], [9.16, 4.525, 7.255], [2.323, 1.757, 8.481], [10.478, 4.149, 10.948], [5.792, 4.384, 12.288], [1.991, 6.461, 10.654], [2.502, 4.258, 5.252], [5.231, 5.897, 5.474], [8.895, 7.956, 9.446], [4.798, 3.194, 15.241], [0.892, 1.212, 9.003], [1.892, 6.64, 9.044], [4.723, 7.949, 11.345], [6.558, 8.657, 13.712], [6.396, 6.218, 6.618], [2.208, 9.542, 14.803], [6.425, 4.864, 7.555], [9.197, 1.808, 7.644], [9.299, 5.223, 10.708], [5.918, 7.503, 7.474], [6.14, 3.351, 6.978], [2.119, 2.193, 6.929], [5.834, 2.175, 8.048], [2.959, 2.717, 9.674], [3.899, 4.96, 5.901], [3.726, 10.072, 14.901], [10.445, 3.09, 5.67], [4.702, 3.563, 6.229], [10.271, 3.455, 12.37], [7.741, 0.664, 18.519], [0.965, 7.545, 11.384], [2.586, -0.264, 17.078], [3.49, 6.833, 11.234], [3.933, 2.257, 10.903], [4.617, 3.599, 11.507], [8.939, 1.028, 10.255], [7.493, 2.953, 6.096], [6.309, 10.234, 13.43], [8.335, 7.495, 10.912], [10.212, 8.882, 9.542], [6.081, 0.734, 20.543], [9.209, 6.753, 8.462], [0.376, 6.528, 6.643], [5.028, 0.92, 8.712], [8.747, 6.022, 13.126], [9.854, 1.72, 9.126], [5.696, 10.062, 8.212], [9.309, 6.097, 7.013], [1.32, 4.409, 7.625], [2.86, 10.222, 11.924], [7.779, 9.876, 22.666], [5.742, 5.885, 17.619], [2.525, 2.141, 24.431], [6.029, 3.512, 22.956], [9.585, 7.878, 20.657], [8.061, 5.605, 19.171], [4.281, 6.096, 24.059], [5.703, 9.82, 17.028], [2.529, 3.511, 22.958], [6.061, 9.812, 18.961], [9.528, 8.762, 22.959], [2.703, 2.615, 17.09], [6.032, 4.95, 24.482], [7.842, 1.756, 20.457], [0.738, 6.71, 16.7], [7.778, 7.35, 22.474], [0.781, 6.097, 24.059], [0.776, 7.349, 22.474], [9.529, 7.392, 24.432], [8.192, 8.713, 13.486], [2.54, 9.848, 19.028], [6.031, 10.201, 24.482], [9.526, 4.169, 18.702], [0.771, 0.326, 18.859], [4.284, 8.523, 18.873], [9.479, 0.747, 20.778], [2.526, 7.391, 24.434], [2.298, 5.48, 17.098], [2.528, 8.761, 22.96], [7.781, 6.097, 24.058], [4.274, 7.349, 22.475], [0.803, -0.201, 15.045], [0.779, 0.848, 24.056], [0.779, 9.875, 22.668], [0.724, 1.676, 20.397], [0.729, 2.956, 18.719], [2.485, 8.446, 20.8], [6.06, 3.283, 20.856], [0.775, 2.099, 22.472], [0.562, 5.865, 14.736], [1.962, 7.998, 15.369], [6.076, 4.608, 19.145], [7.688, 7.251, 20.327], [9.529, 10.2, 24.482], [4.272, 2.099, 22.473], [2.426, 4.191, 18.711], [0.781, 4.626, 22.669], [2.53, 10.2, 24.483], [5.887, 6.032, 20.501], [6.026, 2.142, 24.428], [6.701, 1.901, 16.364], [4.266, 7.258, 20.415], [2.532, 4.949, 24.484], [4.279, 0.848, 24.057], [9.526, 2.142, 24.428], [4.279, 4.626, 22.669], [6.027, 7.392, 24.43], [9.529, 3.513, 22.956], [6.082, 8.555, 20.812], [7.78, 0.849, 24.055], [4.278, 9.875, 22.669], [9.412, 3.322, 20.662], [2.936, 5.931, 19.862], [6.028, 8.763, 22.958], [4.305, 1.973, 20.37], [7.774, 2.101, 22.472], [7.4, 8.207, 18.591], [0.933, 7.134, 20.208], [9.53, 4.951, 24.482], [0.497, 5.401, 19.346], [7.78, 4.628, 22.666], [6.334, 7.846, 15.114], [1.431, 4.988, 11.028], [4.329, 0.671, 18.779], [10.23, 7.821, 13.774], [5.749, 7.731, 12.58], [2.669, 4.333, 14.957], [0.786, 2.966, 15.172], [4.522, 1.123, 16.402], [8.87, 1.701, 14.083], [5.182, 5.109, 13.635], [9.228, 2.526, 17.088], [9.642, 5.371, 17.01], [8.266, 0.546, 12.477], [4.246, 7.91, 16.484], [2.585, 0.705, 20.599], [9.473, 3.844, 14.436], [2.497, 3.24, 20.713], [7.631, 6.772, 16.712], [3.155, 1.339, 12.024], [9.58, 7.797, 15.948], [7.511, 3.122, 18.679], [0.822, 1.353, 16.742], [4.386, 3.513, 18.903]]}, "run_times": ["melt and quench of 2 cells with the learned potential PET-MAD, 64 runs (166 atoms): 2,112 to 5,669 s each on 4 vCPUs (AMD EPYC, Intel Xeon).", "r²SCAN relaxation, 128 runs (166 atoms): 172 to 1,540 s each on 16 vCPUs (AMD EPYC, Intel Xeon).", "HSE06 single point, 4 runs (166 atoms): 456 to 964 s each on 16 vCPUs (AMD EPYC, Intel Xeon)."]}